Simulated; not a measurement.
{"formula": "C16H21NO2", "space_group": "P2_1", "property": "relaxed structure and formation energy", "method": {"name": "r²SCAN+rVV10", "program": "dft", "known_error": "On molecular and organic crystals with hydrogen in our tests, none with a Hubbard U, it put 14 formation energies 0.1 eV per atom below their measured enthalpies, and made volumes 5% too small, on average. Its competing phases and elements may have used any of our builds. Put on one zero, their energies agreed within 0.13 meV per atom in nine of ten, but about one magnetic run in fifty ended in another state."}, "notes": ["The hull is built from a list of measured and predicted phases of these elements, in the same method. Most of those were relaxed by a learned potential and then loosely by DFT, which in a few left the potential's cell as it was.", "The formation energy leaves out zero-point energy, which matters with so much hydrogen.", "The cohesive energy is relative to free atoms, and not to free molecules.", "An organic compound can lie far above the hull and still keep, since its bonds change only over high barriers.", "The groups are judged by their atoms' distances, and leave out bonds to metals.", "A label such as C1 counts that element's sites, in the structure's order.", "The formation energy is relative to graphite, H₂ molecules, O₂ molecules and N₂ molecules.", "Our list of phases has no other structure of this formula, so none was compared.", "In a crystal of molecules, the gap in r²SCAN+rVV10 was typically 35 to 45% narrower than by G₀W₀ in our tests."], "structure": {"cell": {"a": 7.245, "b": 9.58, "c": 10.099, "beta": 107.35}, "sites": [["C", "2a", 0.0368, 0, 0.3253], ["C", "2a", 0.0464, 0.9465, 0.0946], ["C", "2a", 0.0583, 0.5671, 0.9541], ["C", "2a", 0.0688, 0.6213, 0.7231], ["C", "2a", 0.0933, 0.9125, 0.2347], ["C", "2a", 0.1176, 0.6531, 0.8636], ["C", "2a", 0.1216, 0.7155, 0.6204], ["C", "2a", 0.1999, 0.9504, 0.7168], ["C", "2a", 0.2239, 0.6365, 0.5285], ["C", "2a", 0.3298, 0.1632, 0.8606], ["C", "2a", 0.3355, 0.0752, 0.7354], ["C", "2a", 0.4242, 0.3055, 0.8628], ["C", "2a", 0.4257, 0.2058, 0.244], ["C", "2a", 0.442, 0.7989, 0.6458], ["C", "2a", 0.4614, 0.4325, 0.3767], ["C", "2a", 0.4598, 0.5366, 0.263], ["H", "2a", -0.0112, 0.766, 0.5566], ["H", "2a", 0.0767, 0.974, 0.435], ["H", "2a", 0.0917, 0.5937, 0.063], ["H", "2a", 0.0899, 0.8801, 0.0225], ["H", "2a", 0.1297, 0.6144, 0.4245], ["H", "2a", 0.1765, 0.8195, 0.2751], ["H", "2a", 0.2013, 0.7464, 0.9011], ["H", "2a", 0.1794, 0.1765, 0.8585], ["H", "2a", 0.2827, 0.5375, 0.5778], ["H", "2a", 0.2707, 0.138, 0.6413], ["H", "2a", 0.3143, 0.4091, 0.3774], ["H", "2a", 0.3052, 0.1708, 0.2794], ["H", "2a", 0.4018, 0.1051, 0.9555], ["H", "2a", 0.3543, 0.363, 0.7674], ["H", "2a", 0.3822, 0.6303, 0.2769], ["H", "2a", 0.3673, 0.2629, 0.1471], ["H", "2a", 0.4102, 0.369, 0.9491], ["H", "2a", 0.3818, 0.4933, 0.1614], ["H", "2a", 0.4221, 0.7975, 0.128], ["H", "2a", 0.4578, 0.9753, 0.5221], ["H", "2a", 0.4977, 0.6147, 0.7777], ["O", "2a", 0.0366, 0.9619, 0.7297], ["O", "2a", 0.3743, 0.7265, 0.5169], ["N", "2a", 0.2602, 0.8265, 0.6793]], "relaxed_in": "r²SCAN+rVV10", "before_relaxation": {"source": "a measured one from the Crystallography Open Database", "space_group": "P2_1", "cell": {"a": 7.42, "b": 9.767, "c": 10.349, "beta": 105.79}, "sites": [["C", "2a", 0.0339, 0, 0.3223], ["C", "2a", 0.0486, 0.9449, 0.1022], ["C", "2a", 0.0534, 0.562, 0.9465], ["C", "2a", 0.0686, 0.618, 0.7236], ["C", "2a", 0.0919, 0.9152, 0.2358], ["C", "2a", 0.112, 0.6469, 0.8587], ["C", "2a", 0.127, 0.7082, 0.6232], ["C", "2a", 0.2028, 0.9408, 0.7084], ["C", "2a", 0.2295, 0.6284, 0.5356], ["C", "2a", 0.3235, 0.1489, 0.8467], ["C", "2a", 0.3381, 0.0615, 0.7283], ["C", "2a", 0.4226, 0.2865, 0.8531], ["C", "2a", 0.439, 0.1951, 0.2415], ["C", "2a", 0.4413, 0.7852, 0.6497], ["C", "2a", 0.4598, 0.414, 0.3738], ["C", "2a", 0.4619, 0.5195, 0.2663], ["H", "2a", 0.0146, 0.7503, 0.5643], ["H", "2a", 0.0637, 0.9783, 0.4132], ["H", "2a", 0.0822, 0.5833, 0.0375], ["H", "2a", 0.0874, 0.8868, 0.0438], ["H", "2a", 0.146, 0.611, 0.4472], ["H", "2a", 0.1611, 0.8372, 0.2685], ["H", "2a", 0.1818, 0.7247, 0.8916], ["H", "2a", 0.1924, 0.1647, 0.8405], ["H", "2a", 0.2754, 0.5415, 0.5771], ["H", "2a", 0.2948, 0.1193, 0.6484], ["H", "2a", 0.3314, 0.3927, 0.3718], ["H", "2a", 0.3335, 0.1622, 0.2694], ["H", "2a", 0.3775, 0.099, 0.9293], ["H", "2a", 0.3797, 0.3321, 0.768], ["H", "2a", 0.3915, 0.5996, 0.2792], ["H", "2a", 0.3955, 0.2472, 0.1603], ["H", "2a", 0.395, 0.3421, 0.9218], ["H", "2a", 0.4017, 0.4816, 0.1785], ["H", "2a", 0.4447, 0.7721, 0.1266], ["H", "2a", 0.4783, 0.9511, 0.5384], ["H", "2a", 0.4881, 0.6188, 0.7741], ["O", "2a", 0.041, 0.9574, 0.7148], ["O", "2a", 0.3811, 0.7135, 0.5262], ["N", "2a", 0.2618, 0.8168, 0.6799]]}}, "values": {"formation_energy_eV_per_atom": -0.18, "energy_above_hull_meV_per_atom": 131, "cohesive_energy_eV_per_atom": 4.75, "band_gap_eV": 4.58, "gap_is_direct": false, "least_direct_gap_eV": 4.59, "density_g_per_cm3": 1.29, "volume_Å3_per_atom": 8.36, "magnetic_order": "none", "covalent_groups_of_non_metals_per_formula_unit": {"C16H21NO2": 1}, "dimensions_of_bonding": 0, "is_polar": true, "nearest_neighbours_Å": {"C–H": 1.08, "C–O": 1.23, "C–N": 1.36, "C–C": 1.39}, "neighbours": {"C1, C2, C3, C5 and C6": "1 H at 1.08 to 1.09 Å and 2 C at 1.39 to 1.40 Å (C–C–C 120 to 121°)", "C4": "3 C (1 at 1.39, 1 at 1.40 and 1 at 1.51 Å)", "C7": "1 H at 1.10 Å, 1 N at 1.46 Å and 2 C at 1.51 and 1.55 Å", "C8": "1 O at 1.23 Å, 1 N at 1.36 Å (O–C–N 120°) and 1 C at 1.52 Å", "C9": "2 H at 1.09 and 1.10 Å (108° apart), 1 O at 1.42 Å and 1 C at 1.55 Å (O–C–C 106°)", "C10, C15 and C16": "2 H at 1.09 to 1.10 Å (107 to 109° apart) and 2 C at 1.51 to 1.53 Å (C–C–C 110 to 112°)", "C11": "1 H at 1.10 Å and 3 C (2 at 1.52 and 1 at 1.53 Å)", "C12 and C13": "3 H at 1.09 Å and 1 C at 1.52 Å", "C14": "1 O at 1.43 Å, 1 N at 1.48 Å and 2 C at 1.51 and 1.52 Å", "H1, H2, H3, H4, H5, H6, H7, H8, H9, H10, H11, H12, H13, H14, H15, H16, H17, H18, H19, H20 and H21": "1 C at 1.08 to 1.10 Å", "O1": "1 C at 1.23 Å", "O2": "2 C at 1.42 and 1.43 Å (106° apart)", "N": "3 C (1 at 1.36, 1 at 1.46 and 1 at 1.48 Å)"}, "lowest_mixture_of_other_formulas": [{"formula": "CH4", "space_group": "I-43m", "share_of_atoms": 0.438, "formation_energy_eV_per_atom": -0.258, "structure_is_from": "the Materials Project"}, {"formula": "C", "share_of_atoms": 0.312}, {"formula": "NH3·H2O", "space_group": "Pbca", "share_of_atoms": 0.175, "formation_energy_eV_per_atom": -0.675}, {"formula": "H2O", "space_group": "R-3", "share_of_atoms": 0.075, "formation_energy_eV_per_atom": -1.067, "structure_is_from": "the Materials Project"}], "energy_above_that_mixture_meV_per_atom": 131}, "measured": ["Measured at 294 K: a = 7.420 Å, b = 9.767 Å, c = 10.349 Å and β = 105.79° (Journal of Organic Chemistry, 2006; COD 4021687). The relaxed volume is 7.3% smaller. In the measured cell, the relaxed fractional coordinates put every atom but H within 0.18 Å of its measured place, and every H within 0.33 Å. A measured place of H is often rough, above all where it was found with X-rays, which hardly see H and put it too near the atom that it is bonded to."], "notes_on_the_results": {"notes": ["DFT reaches this structure both by itself and after a learned potential has taken the relaxation's first steps. No distortion of lower symmetry was looked for, except any that an order of spins or orbitals brings, so the crystal may be unstable against one.", "Its volume ends 7% smaller than in the measured structure from which it began. The calculation leaves out thermal and zero-point expansion.", "The strongest bonds, judged by their lengths, form separate C₁₆H₂₁O₂N groups, and the shortest contact between those is H–H at 2.09 Å. Between atoms other than H it is C–O at 3.20 Å.", "No moments survive from a start with parallel spins.", "The band gap is indirect, from Γ to the zone-boundary point k = (0.5, 0, −0.5). The least direct gap lies at the zone-boundary point k = (0.5, 0, −0.5). Here k is in the reciprocal axes of the conventional cell."]}, "run_times": {"relaxation_and_ground_state": ["The learned potential PET-MAD, first guess at the structure, which DFT may not use (80 atoms): 62 s on 4 vCPUs (AMD EPYC).", "r²SCAN+rVV10 single point, 2 runs (80 atoms, spin-polarised): 30 s (20 k-points) and 32 s (12 k-points) on 16 vCPUs (Intel Xeon).", "r²SCAN+rVV10 relaxation, 4 runs (80 atoms): from 35 s (12 k-points, 9 steps) to 78 s (12 k-points, 14 steps) on 16 vCPUs (Intel Xeon), summing to 3.4 min.", "r²SCAN+rVV10 single point with band energies, 2 runs (80 atoms, 20 k-points): 39 s (bands at 68 k-points) and 46 s (bands at 38 k-points) on 16 vCPUs.", "Together these used 97 vCPU-minutes."]}}